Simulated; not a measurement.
{"formula": "ZnZrO3", "space_group": "R-3c", "property": "electric field gradients and quadrupole couplings", "method": {"name": "r²SCAN", "program": "dft", "known_error": "In our tests on 74 crystals, 83 quadrupole couplings of various elements lay typically 10% from the measured ones, and within 25% four times in five, though small ones can be far off."}, "notes": ["The gradients are for atoms at rest. Vzz is the tensor's principal value of largest size. A coupling is the size of eQVzz/h, for the isotope's tabulated quadrupole moment Q (Stone, IAEA, INDC(NDS)-0833, 2021).", "The remaining notes are on the crystal's structure and ground state.", "The gap in r²SCAN is typically 20 to 30% too narrow, by our tests."], "structure": {"cell": {"a": 5.346, "c": 14.573}, "sites": [["Zn", "6a", 0, 0, 0.25], ["Zr", "6b", 0, 0, 0], ["O", "18e", 0.3575, 0, 0.25]], "relaxed_in": "r²SCAN", "starting_structure": "a guess, made by putting other elements into a known structure and scaling its cell"}, "values": {"sites": {"Zn": {"Vzz_1e21_V_per_m2": 15.9, "asymmetry": 0.0, "Vzz_axis": "along c", "isotope": "67Zn", "quadrupole_coupling_size_MHz": 46.9, "highest_NQR_line_MHz": 14.1}, "Zr": {"Vzz_1e21_V_per_m2": -0.8, "asymmetry": 0.0, "isotope": "91Zr", "quadrupole_coupling_size_MHz": 3.4, "highest_NQR_line_MHz": 1.02}, "O": {"Vzz_1e21_V_per_m2": 4.26, "asymmetry": 0.19, "isotope": "17O", "quadrupole_coupling_size_MHz": 2.64, "highest_NQR_line_MHz": 0.785}}}, "ground_state": {"method": "r²SCAN", "program": "dft", "energy_above_hull_meV_per_atom": 98, "magnetic_order": "none"}, "run_times": {"this_property": ["r²SCAN single point with electric field gradients (10 atoms, 7×7×7 k-mesh): 7 s on 4 vCPUs (AMD EPYC)."]}}